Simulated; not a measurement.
{"formula": "PtSnSe", "space_group": "Pca2_1", "property": "relaxed structure and formation energy", "method": {"name": "r²SCAN", "program": "our DFT code", "known_error": "On compounds other than oxides and halides in our tests, it missed measured formation enthalpies by 0.06 eV per atom and volumes by 1.6% on average. Its competing phases and elements may have used one too. Put on one zero, their energies agreed within 0.13 meV per atom in nine of ten, but about one magnetic run in fifty ended in another state."}, "notes": ["A learned potential took the relaxation's first steps, and DFT finished it. No distortion of lower symmetry was looked for, except any that an order of spins or orbitals brings, so the crystal may be unstable against one.", "The values with spin–orbit coupling rest on a further run, with no atom moved. All the others leave it out. In our tests on six compounds, our DFT code and VASP differed by 0.01 eV per atom on average in the coupling's effect on the formation energy.", "The hull is built from a list of measured and predicted phases of these elements, in the same method. Most of those were relaxed by a learned potential and then loosely by DFT, which in a few left the potential's cell as it was.", "In our tests the cohesive energies of 22 transition metals missed by 0.4 eV per atom on average, and a compound carries its elements' errors in proportion.", "The formation energy is relative to fcc Pt, grey Sn and trigonal Se."], "caution": "Some of these results are doubtful; see the notes after them.", "values": {"formation_energy_eV_per_atom": -0.64, "energy_above_hull_meV_per_atom": 0, "cohesive_energy_eV_per_atom": 4.46, "band_gap_eV": 0.44, "gap_is_direct": false, "least_direct_gap_eV": 0.69, "density_g_per_cm3": 10.35, "volume_Å3_per_atom": 21.01, "magnetic_order": "none", "formation_energy_with_spin_orbit_eV_per_atom": -0.621, "band_gap_with_spin_orbit_eV": 0.45, "least_direct_gap_with_spin_orbit_eV": 0.7, "dimensions_of_bonding": 3, "is_polar": true, "nearest_neighbours_Å": {"Pt–Se": 2.61, "Pt–Sn": 2.64}, "neighbours": {"Pt": "3 Se at 2.61 Å and 3 Sn (2 at 2.64 and 1 at 2.65 Å)", "Sn": "3 Pt (2 at 2.64 and 1 at 2.65 Å) and 1 Se at 2.66 Å [2 more Se at 3.56 to 3.57 Å]", "Se": "3 Pt at 2.61 Å and 1 Sn at 2.66 Å"}, "shortest_distances_of_other_pairs_Å": {"Sn–Sn": 3.55}, "lowest_mixture_of_other_formulas": [{"formula": "PtSn", "space_group": "P6_3/mmc", "share_of_atoms": 0.5, "formation_energy_eV_per_atom": -0.607, "structure_is_from": "the Materials Project"}, {"formula": "PtSnSe4", "space_group": "P-1", "share_of_atoms": 0.5, "formation_energy_eV_per_atom": -0.475, "structure_is_from": "our own calculations"}], "energy_above_that_mixture_meV_per_atom": -99}, "structure": {"cell": {"a": 6.319, "b": 6.335, "c": 6.297}, "sites": [["Pt", "4a", 0.0009, 0.2457, 0], ["Sn", "4a", 0.1207, 0.6276, 0.1201], ["Se", "4a", 0.1223, 0.1286, 0.3783]], "relaxed_in": "r²SCAN", "before_relaxation": {"source": "a calculated one from the Materials Cloud three-dimensional crystals database, as copied in the data set Massive Atomic Diversity", "space_group": "Pca2_1", "cell": {"a": 6.269, "b": 6.279, "c": 6.246}, "sites": [["Pt", "4a", 0.0039, 0.2414, 0], ["Sn", "4a", 0.123, 0.6263, 0.1211], ["Se", "4a", 0.1224, 0.1275, 0.377]]}}, "notes_on_the_results": {"notes": ["With a gap as narrow as this crystal's, r²SCAN can put the wrong valley lowest, as it does in Ge.", "Through its 3 Se, Pt shares corners with 6 Pt (Pt–Se–Pt 116 to 117°). That count leaves out Sn.", "Another structure of this formula, one from the Materials Project in space group P2_13, lies 7 meV per atom above the crystal.", "The relaxed crystal is itself among the listed phases, one built by analogy with a form of PtGeSe.", "No moments survive from a start with parallel spins.", "The band gap is indirect, from a point near k = (0.33, 0.33, 0) to a point near k = (0.4, 0.5, 0.38). The least direct gap lies at a point near k = (0, 0.17, 0). Here k is in the reciprocal axes of the conventional cell.", "In r²SCAN, a gap as narrow as this crystal's is often half the real one, or less."]}, "run_times": {"relaxation_and_ground_state": ["Our DFT code, r²SCAN single point, 4 runs (12 atoms): from 14 s (54 k-points) to 36 s (6×6×6 k-mesh) on 4 vCPUs (AMD EPYC), summing to 95 s.", "Our DFT code, r²SCAN relaxation (12 atoms, 96 k-points, 5 steps): 12 s on 16 vCPUs (AMD EPYC).", "Our DFT code, r²SCAN single point with band energies (12 atoms, 96 k-points, bands at 92 k-points): 18 s on 16 vCPUs (AMD EPYC).", "Our DFT code, r²SCAN single point with band energies, 2 runs (12 atoms, 96 k-points): 24 s (bands at 17 k-points) and 35 s (bands at 48 k-points) on 4 vCPUs (AMD EPYC).", "Our DFT code, r²SCAN+SOC single point with band energies (12 atoms, 54 k-points, bands at 17 k-points): 28 s on 16 vCPUs (AMD EPYC).", "Together these used 26 vCPU-minutes."]}}